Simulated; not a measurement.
{"formula": "Ag2Au5Sb", "space_group": "Cmmm", "property": "Mössbauer parameters", "of": {"nucleus": "197Au"}, "method": {"name": "r²SCAN", "program": "dft", "known_error": "Those of linear gold(I) were 11 to 38% too small, and those of square-planar gold(III) up to 1.9 mm/s off, most of all where the measured one is near zero."}, "notes": ["Spin–orbit coupling is left out, which can move the gradients at and beside Au and Sb. In our tests it moved some heavy elements' by next to nothing, and Bi's in Bi₂Se₃ by over half.", "Where the asymmetry is near 1, the signs and Vzz's axis say little."], "caution": "Some of these results are doubtful; see the notes after them.", "values": {"sites": {"Au1": {"isomer_shift_mm_per_s": null, "quadrupole_splitting_mm_per_s": 0.52, "Vzz_1e21_V_per_m2": 4.3, "asymmetry": 0.91, "Vzz_axis": "along b"}, "Au2": {"isomer_shift_mm_per_s": null, "quadrupole_splitting_mm_per_s": -0.35, "Vzz_1e21_V_per_m2": -3.03, "asymmetry": 0.78, "Vzz_axis": "along c"}, "Au3": {"isomer_shift_mm_per_s": null, "quadrupole_splitting_mm_per_s": -0.67, "Vzz_1e21_V_per_m2": -5.68, "asymmetry": 0.85, "Vzz_axis": "along b"}, "Au4": {"isomer_shift_mm_per_s": null, "quadrupole_splitting_mm_per_s": -0.7, "Vzz_1e21_V_per_m2": -6.24, "asymmetry": 0.58, "Vzz_axis": "at 48° to its shortest bond (to Au)"}}}, "structure": {"cell": {"a": 8.281, "b": 8.264, "c": 8.614}, "sites": [["Ag", "4g", 0.2514, 0, 0], ["Ag", "4k", 0, 0, 0.2359], ["Au", "4i", 0, 0.2488, 0], ["Au", "4j", 0, 0.2402, 0.5], ["Au", "4l", 0, 0.5, 0.2409], ["Au", "8m", 0.25, 0.25, 0.2373], ["Sb", "4h", 0.2544, 0, 0.5]], "relaxed_in": "r²SCAN", "starting_structure": "a calculated one from the Alexandria database"}, "ground_state": {"method": "r²SCAN", "program": "dft", "energy_above_hull_meV_per_atom": 79, "magnetic_order": "none"}, "notes_on_the_results": {"notes": ["The parameters are for atoms at rest. Velocities are for the γ ray of 77.3 keV. The splitting has the sign of eQVzz, for the ground level's tabulated quadrupole moment Q of +547 mb (Stone, IAEA, INDC(NDS)-0833, 2021). A site's number counts its element's sites in the structure's order.", "At Au1 the isomer shift comes out as −0.04 mm/s.", "At Au1, a coarser mesh of k-points changes the quadrupole splitting by 0.04 mm/s.", "At Au2 the isomer shift comes out as +0.37 mm/s.", "At Au2, a coarser mesh of k-points changes the quadrupole splitting by 0.03 mm/s.", "At Au3 the isomer shift comes out as −0.12 mm/s.", "At Au3, a coarser mesh of k-points changes the quadrupole splitting by 0.03 mm/s.", "At Au4 the isomer shift comes out as +0.18 mm/s.", "At Au4, a coarser mesh of k-points changes the quadrupole splitting by 0.03 mm/s.", "By Löwdin's projections in the DFT code, Au1's d orbitals hold 9.79 electrons, and dxy + dx²−y² − (dxz + dyz)/2 − dz² is −0.01, with z along the axis of Vzz; Au3's d orbitals hold 9.77 electrons, and dxy + dx²−y² − (dxz + dyz)/2 − dz² is −0.01, with z along the axis of Vzz; Au4's d orbitals hold 9.78 electrons, and dxy + dx²−y² − (dxz + dyz)/2 − dz² is −0.01, with z along the axis of Vzz. These counts move charge from anions to cations, so they compare only between sites with like neighbours, and to about 0.03 electron. A positive imbalance makes Vzz more positive, but uneven p orbitals, which aren't counted, often outweigh it.", "The isomer shift is against a source in Pt, from the density at the nucleus by a straight line that is fitted to the measured shifts of 12 sites. It misses those by nearly a fifth of their range, so the shift isn't given as a value."]}, "run_times": {"this_property": ["r²SCAN single point with electric field gradients (16 atoms, 640 k-points): 2.0 min on 4 vCPUs (Intel Xeon).", "r²SCAN single point with electric field gradients on a coarser k-mesh as a check (16 atoms, 300 k-points): 2.6 min on 4 vCPUs (Intel Xeon).", "r²SCAN single point (16 atoms, 300 k-points): 42 s on 16 vCPUs (Intel Xeon).", "Together these used 30 vCPU-minutes."]}}